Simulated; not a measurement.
{"title": "NH₂* + H* → NH₃(g), at an adatom and the nearest rest atom (N–H and Al–NH₂) on otherwise H-covered AlN(0001)-2×2 with N adatoms", "sort": "recombinative desorption", "process": "epitaxy on AlN from the vapour, or its doping, pretreatment or contamination", "equation": "NH₂* + H* → NH₃(g)", "surface": "H-covered AlN(0001)-2×2 with N adatoms: the face that ends in Al, with one adatom over a hollow and one rest atom in each 2×2 unit. Each dangling bond bears H, except at the reacting site. The site is an adatom and the nearest rest atom (N and Al), of which the first bears H and the second NH₂. In the equation, * marks a group on the surface.", "series": [{"series": "recombinative desorption, as the crystal changes (reaction: NH₂* + H* → NH₃(g); face: (0001)-2×2 with N adatoms; cover of the other sites: H; site: an adatom and the nearest rest atom)", "what_changes": "the crystal", "here": "AlN, at an adatom and the nearest rest atom (N–H and Al–NH₂)"}, {"series": "recombinative desorption, as the reaction changes (crystal: AlN; face: (0001)-2×2 with N adatoms; cover of the other sites: H; site: an adatom and the nearest rest atom)", "what_changes": "the reaction", "here": "NH₂* + H* → NH₃(g), at an adatom and the nearest rest atom (N–H and Al–NH₂)"}, {"series": "recombinative desorption, as the face changes (reaction: NH₂* + H* → NH₃(g); crystal: AlN; cover of the other sites: H)", "what_changes": "the face", "here": "(0001)-2×2 with N adatoms, at an adatom and the nearest rest atom (N–H and Al–NH₂)"}], "method": {"slab": "The slab has 8 atomic layers, and was built at the bulk's r²SCAN+rVV10 lattice constants. Its lowest two layers are held, as is the underside's ending of H on three dangling bonds in four and BF₃ on the fourth. The top's reconstruction and cover were chosen, and weren't tested against others. For this record DFT relaxed all but the 45 held atoms of the slab's 128 (Al₄₈B₃N₅₂H₁₆F₉), in a periodic cell of 10.75 by 10.75 Å at 120° (1.00 nm²) that is 25 Å high. Any DFT that went into making the slab beforehand, as for its lattice constants, was done in our DFT code, another plane-wave PAW code.", "dft": "Plane-wave PAW DFT in VASP 6.6.1, with a cutoff of 500 eV, a 2×2 mesh of k-points shifted from Γ by 0.5 and 0.5 of a step, Gaussian smearing of 0.02 eV and a dipole correction. Each gas is one molecule in a box, at the same cutoff. The PAW datasets are VASP's Al, B_GW, F_GW_new, H_GW and N_GW_new, whose projectors are applied in real space on slabs. Structures were converged on r²SCAN+rVV10's own forces, to 0.03 eV/Å unless a doubt says otherwise, by our optimiser, in which a learned potential only chooses the next point. Each energy is then a single point from a fresh start, with its total moment held at a whole number. Where a closed shell on a slab had orbitals that polarise easily, or a narrow gap, a start with opposed moments was tried too, and a triplet if that won, if the gap was narrow or, in r²SCAN+rVV10, if one atom had filled and empty levels close together. A molecule with a small gap was tried at other total moments. Other methods began from r²SCAN+rVV10's moments, and on a slab kept an open shell's total. The lowest state is given, and that search can miss a lower one. The values in HSE06-D3(BJ), rev-vdW-DF2 and RPBE are such single points on r²SCAN+rVV10's structures, and not those methods' own minima or saddles. RPBE has no dispersion term, so can put a state that dispersion binds, as it does a large adsorbed molecule, far too high. Short launches in RPBE start each run, seed its spins, and print the charges of r²SCAN+rVV10's orbitals, which they then hold still. Their energies and forces, of which VASP can warn, aren't used.", "search": "Paths were searched with the potential PET-MAD (PET-MAD-S 1.6, learned from r²SCAN without spin), with D3(BJ) added. From 1 choice of reacting atoms it relaxed 95 poses with the bonds half made, tried to climb from 1 of them to saddles, and drove the bonds from 10 other starts, and found 11 paths, repeats included. One of the lowest paths was then tried in DFT. Each saddle has a negative curvature in DFT, and was followed down on both sides. A lower path, or another reaction altogether, may exist.", "zero_point_terms": "They are harmonic, from the vibrations of 12 atoms at and around the reacting bonds, with all the others held. Each is for r²SCAN+rVV10's own states, and needn't suit a method whose value is between others. DFT's are from central differences of 0.03 Å, which soften the turning of an X–H, so that a free H₂'s or HF's reads up to about 200i cm⁻¹. "}, "known_errors": ["This sort of step missed our check against measurements. Against 6 measured barriers to the desorption of H₂ from Si, Ge and diamond, and of HCl and HBr from Ge, with zero-point terms added and the lowest of our mechanisms for each, r²SCAN+rVV10 was off by 0.33 eV on average (15% of their mean size), and too high in 4. On the same structures the error was 0.34 eV (15%) in HSE06-D3(BJ), 0.43 eV (19%) in rev-vdW-DF2, 0.49 eV (21%) in RPBE. Of 8 differences over 0.3 eV between those cases, r²SCAN+rVV10 had the right sign in 8, and was off by 0.63 eV (39%) on average. Most of the references rest on desorption peaks with an assumed prefactor, and are uncertain by about 15%. The largest misses, on diamond, are each for one mechanism. These checks, and any counts of repeated searches, are from calculations in our DFT code, another code. On our DFT code's structures for 81 cases, VASP's barriers and energies differed from that code's by a mean 0.016 eV in r²SCAN+rVV10 (1.4% of their mean size), by 0.009 eV or less in HSE06-D3(BJ) and RPBE (under 1%), and by 0.031 eV in rev-vdW-DF2 (3%). In the 38 quickest of 64 cases that were repeated whole, r²SCAN+rVV10's values differed by a median 0.013 eV (1%). But three of those searches ended with another path or site, and had values up to fourfold, or 1.5 eV, apart.", "In 94 random steps of this kind, a second search with two to four times the tries found a path more than 0.1 eV lower, or one with no barrier, in 6, where barriers averaged 1.0 eV. Six slower ones hadn't ended, and neither search can find a mechanism that wasn't among its routes.", "In our DFT code, a finer k-mesh moved barriers and reaction energies by under 0.01 eV on average (under 1%), and by 0.17 eV at most.", "Energies are electronic ones, extrapolated to no smearing, with no zero-point, thermal or entropy terms and no spin–orbit coupling. They hold for this slab and coverage, and the slab's size wasn't varied for this case."], "reacting_bonds": {"site_and_mechanism": "the two groups join and leave", "bonds_to_form": ["H125–N126"], "bonds_to_break": ["N119–H125"], "bonds_free_to_break_or_stay": ["Al3–N126"]}, "outcome": "One saddle was found on the path. The path's largest rise is from the surface before the step to the products apart.", "values": [{"quantity": "barrier", "definition": "The energy of the saddle less that of the surface before the step.", "eV": {"r²SCAN+rVV10": 2.08, "HSE06-D3(BJ)": 2.1, "rev-vdW-DF2": 1.95, "RPBE": 1.96}, "agreement": "The slab's 3 methods with dispersion span 0.15 eV, or 7% of r²SCAN+rVV10's value.", "zero_point_term_to_add_eV": {"r²SCAN+rVV10": -0.09}}, {"quantity": "reverse barrier", "definition": "The energy of the saddle less that of the path's end.", "eV": {"r²SCAN+rVV10": 0.19, "HSE06-D3(BJ)": 0.2, "rev-vdW-DF2": 0.16, "RPBE": 0.18}, "agreement": "The slab's 3 methods with dispersion span 0.04 eV, or 21% of r²SCAN+rVV10's value.", "zero_point_term_to_add_eV": {"r²SCAN+rVV10": -0.16}}, {"quantity": "largest rise", "definition": "Each method's own largest rise from one state to a later one, between the reactants and the products, among the states that it calculated. In r²SCAN+rVV10 it's from the surface before the step to the products apart.", "eV": {"r²SCAN+rVV10": 3.74, "HSE06-D3(BJ)": 3.71, "rev-vdW-DF2": 3.52, "RPBE": 3.0}, "agreement": "The slab's 3 methods with dispersion span 0.22 eV, or 6% of r²SCAN+rVV10's value.", "zero_point_term_to_add_eV": {"r²SCAN+rVV10": -0.05}}, {"quantity": "reaction energy", "definition": "The energy of the products apart less that of the surface before the step. It's negative where the step releases energy. The surface after is the lowest of 2 relaxed forms.", "eV": {"r²SCAN+rVV10": 3.74, "HSE06-D3(BJ)": 3.71, "rev-vdW-DF2": 3.52, "RPBE": 3.0}, "agreement": "The slab's 3 methods with dispersion agree on the sign, and span 0.22 eV, or 6% of r²SCAN+rVV10's value. RPBE, without dispersion, has the same sign as r²SCAN+rVV10.", "zero_point_term_to_add_eV": {"r²SCAN+rVV10": -0.05}}, {"quantity": "reaction energy before anything leaves", "definition": "The energy of the path's end less that of the surface before the step.", "eV": {"r²SCAN+rVV10": 1.89, "HSE06-D3(BJ)": 1.9, "rev-vdW-DF2": 1.79, "RPBE": 1.78}, "agreement": "The slab's 3 methods with dispersion agree on the sign, and span 0.11 eV, or 6% of r²SCAN+rVV10's value. RPBE, without dispersion, has the same sign as r²SCAN+rVV10.", "zero_point_term_to_add_eV": {"r²SCAN+rVV10": 0.07}}, {"quantity": "desorption energy of what leaves", "definition": "The energy of the products apart less that of the path's end. It includes the surface's relaxation afterwards, and no barrier to it was searched for.", "eV": {"r²SCAN+rVV10": 1.85, "HSE06-D3(BJ)": 1.81, "rev-vdW-DF2": 1.73, "RPBE": 1.22}, "agreement": "The slab's 3 methods with dispersion agree on the sign, and span 0.12 eV, or 6% of r²SCAN+rVV10's value. RPBE, without dispersion, has the same sign as r²SCAN+rVV10.", "zero_point_term_to_add_eV": {"r²SCAN+rVV10": -0.12}}], "rate_constants": {"about": "log₁₀ of rates in s⁻¹ over one saddle at one site, by harmonic transition-state theory. Each takes its method's energies, and r²SCAN+rVV10's quantum vibrations of the atoms that the zero-point terms cover, with those under 50 cm⁻¹ raised to that. The spread is that of the methods with dispersion. It isn't the whole error, since tunnelling, other paths, anharmonic motion and the other atoms' entropy are left out. None is given where a barrier is too low for the theory, or from a molecule that the method binds by under 3kT. They haven't been checked against measurements, and aren't rates of growth or etching.", "tables": [{"of": "From the surface before the step over the saddle. The products lie above this saddle, so the whole step can be far slower.", "rates": [{"celsius": 1100, "log10_per_second": {"r²SCAN+rVV10": 5.1, "HSE06-D3(BJ)": 5.0, "rev-vdW-DF2": 5.6, "RPBE": 5.5}, "spread_in_decades": 0.6}, {"celsius": 1350, "log10_per_second": {"r²SCAN+rVV10": 6.3, "HSE06-D3(BJ)": 6.2, "rev-vdW-DF2": 6.6, "RPBE": 6.6}, "spread_in_decades": 0.4}, {"celsius": 1600, "log10_per_second": {"r²SCAN+rVV10": 7.1, "HSE06-D3(BJ)": 7.0, "rev-vdW-DF2": 7.4, "RPBE": 7.4}, "spread_in_decades": 0.4}]}]}, "notes": ["HSE06-D3(BJ)'s exact exchange is on VASP's coarser grid (PRECFOCK = Fast). "], "states": {"about": "All of these are r²SCAN+rVV10's, unless a key names another method. An atom's number is its place in the cell, and a bonded neighbour is any atom within about 1.3 times the sum of the covalent radii, which at a saddle can be a mere contact. Energies count from the surface before the step, with any arriving gas far away. An imaginary wavenumber is from DFT's curvature along a direction that the optimiser's model gave, so its size is roughly a lower limit. Stiff vibrations are the harmonic ones above 1300 cm⁻¹, of the atoms around the reacting bonds alone. A slab's gap and edges are those of the whole thin slab at its k-points, surface states and underside included, so they aren't the material's own. Those points omit Γ, so they can overstate even the slab's gap, and serve only to compare states. Where a molecule has no bound empty level, its LUMO is a state of its box. The dipole is the whole cell's, and is positive where its positive end is on top. Bader's charges are from VASP's smooth valence density, in basins that critic2 found, and in tests lay up to 0.23 e from those of our DFT code (about 6% of Si's, and 10% of H's). ", "in_order": [{"state": "the surface before the step", "is": "a minimum", "energy_eV": 0.0, "lengths_Å": {"H125–N126": 3.43, "N119–H125": 1.01, "Al3–N126": 1.84}, "stiff_vibrations_per_cm": [1556, 3490, 3529, 3571], "bonded_neighbours_Å": {"Al3": "N126 1.84, N17 1.86, N13 1.86, N15 1.88", "N119": "H125 1.01, Al7 2.00, Al10 2.00, Al6 2.00", "H125": "N119 1.01", "N126": "H128 1.01, H127 1.01, Al3 1.84"}, "bader_charges_e": {"Al3": 2.42, "N119": -2.0, "H125": 0.44, "N126": -1.62}, "gap_eV": {"r²SCAN+rVV10": 3.9, "HSE06-D3(BJ)": 4.68}, "band_edges_from_the_vacuum_eV": {"r²SCAN+rVV10": {"highest_filled": -5.77, "lowest_empty": -1.88}, "HSE06-D3(BJ)": {"highest_filled": -6.37, "lowest_empty": -1.69}}, "dipole_e_Å": 1.27}, {"state": "the path's start", "is": "a minimum", "energy_eV": -0.01, "lengths_Å": {"H125–N126": 4.2, "N119–H125": 1.01, "Al3–N126": 1.84}}, {"state": "the saddle", "is": "a saddle", "energy_eV": 2.08, "lengths_Å": {"H125–N126": 1.27, "N119–H125": 1.5, "Al3–N126": 2.0}, "angles_deg": {"N119–H125–N126": 162, "Al3–N126–H125": 107}, "imaginary_wavenumber_per_cm": 1195, "stiff_vibrations_per_cm": [1451, 1510, 1595, 3413, 3482], "bonded_neighbours_Å": {"Al3": "N17 1.82, N13 1.85, N15 1.85, N126 2.00", "N119": "Al6 1.92, Al7 1.92, Al10 1.99", "H125": "N126 1.27", "N126": "H127 1.02, H128 1.02, H125 1.27, Al3 2.00"}, "bader_charges_e": {"Al3": 2.41, "N119": -2.15, "H125": 0.47, "N126": -1.5}, "gap_eV": {"r²SCAN+rVV10": 2.79, "HSE06-D3(BJ)": 3.54}, "dipole_e_Å": 1.19}, {"state": "the path's end", "is": "a minimum", "energy_eV": 1.89, "lengths_Å": {"H125–N126": 1.04, "N119–H125": 2.31, "Al3–N126": 2.04}, "stiff_vibrations_per_cm": [1308, 1637, 1647, 3046, 3413, 3478], "bonded_neighbours_Å": {"Al3": "N17 1.81, N15 1.83, N13 1.83, N126 2.04", "N119": "Al7 1.89, Al6 1.89, Al10 1.93", "H125": "N126 1.04", "N126": "H128 1.02, H127 1.02, H125 1.04, Al3 2.04"}, "bader_charges_e": {"Al3": 2.41, "N119": -2.23, "H125": 0.5, "N126": -1.44}, "gap_eV": {"r²SCAN+rVV10": 2.46, "HSE06-D3(BJ)": 3.18}, "dipole_e_Å": 1.24}, {"state": "the surface after the step", "is": "a minimum", "bonded_neighbours_Å": {"Al3": "N17 1.77, N13 1.79, N15 1.79", "N119": "Al6 1.87, Al7 1.87, Al10 1.89"}, "bader_charges_e": {"Al3": 2.37, "N119": -2.23}, "gap_eV": {"r²SCAN+rVV10": 2.23, "HSE06-D3(BJ)": 3.0}, "band_edges_from_the_vacuum_eV": {"r²SCAN+rVV10": {"highest_filled": -4.96, "lowest_empty": -2.73}, "HSE06-D3(BJ)": {"highest_filled": -5.48, "lowest_empty": -2.48}}, "dipole_e_Å": 0.79}, {"state": "the leaving gas", "is": "a molecule of NH₃", "lengths_Å": {"H125–N126": 1.01}, "stiff_vibrations_per_cm": [1661, 1663, 3446, 3568, 3569], "bonded_neighbours_Å": {"H125": "N126 1.01", "N126": "H128 1.01, H127 1.01, H125 1.01"}, "bader_charges_e": {"H125": 0.4, "N126": -1.21}, "homo_lumo_gap_eV": {"r²SCAN+rVV10": 6.22, "HSE06-D3(BJ)": 6.76}}]}, "structures": {"about": "Positions in Å of the reacting groups and the atoms that hold them, with the vacuum along +z. The slab is periodic in its plane, so two bonded atoms may be printed a cell apart. The minima and saddles are r²SCAN+rVV10's.", "the path's start": "Al3 0.87 1.50 16.00; Al6 3.49 3.26 16.14; Al7 1.08 4.66 16.14; Al10 3.49 6.05 16.13; N13 1.80 0.03 15.36; N15 -0.88 1.57 15.36; N17 1.76 3.05 15.42; N119 2.69 4.66 17.33; H125 2.70 4.67 18.35; N126 0.62 1.07 17.77; H127 -0.06 1.52 18.37; H128 1.35 0.70 18.37", "the saddle": "Al3 0.93 1.61 15.96; Al6 3.47 3.28 16.09; Al7 1.10 4.64 16.09; Al10 3.43 5.94 16.27; N13 1.76 0.05 15.43; N15 -0.84 1.55 15.43; N17 1.77 3.07 15.27; N119 2.58 4.47 17.31; H125 1.88 3.25 17.82; N126 1.25 2.16 17.86; H127 0.41 2.31 18.42; H128 1.80 1.51 18.42", "the path's end": "Al3 0.91 1.57 15.87; Al6 3.47 3.31 16.16; Al7 1.13 4.66 16.16; Al10 3.44 5.96 16.25; N13 1.77 0.03 15.40; N15 -0.86 1.55 15.40; N17 1.77 3.06 15.33; N119 2.64 4.57 17.31; H125 1.55 2.68 18.07; N126 1.03 1.79 17.89; H127 0.13 1.86 18.35; H128 1.54 1.04 18.36"}, "run_times": ["relaxations with the learned potential PET-MAD and D3(BJ) (128 atoms): 64 s on 8 vCPUs (AMD EPYC).", "search for the step's paths with the learned potential PET-MAD and D3(BJ) (128 atoms): 1,009 s on 16 vCPUs (AMD EPYC).", "r²SCAN+rVV10 relaxation in VASP, with the learned potential PET-MAD choosing the steps, 3 runs (124 to 128 atoms): 787 to 1,281 s each on 32 vCPUs (AMD EPYC, Intel Xeon).", "r²SCAN+rVV10 single point in VASP, after a rough start in RPBE, 7 runs (124 to 128 atoms): 269 to 2,467 s each on 32 vCPUs (AMD EPYC, Intel Xeon).", "r²SCAN+rVV10 search for saddles and their ends in VASP, with the learned potential PET-MAD choosing the steps (128 atoms): 7,265 s on 32 vCPUs (AMD EPYC).", "r²SCAN+rVV10 relaxation of a molecule in VASP, with the learned potential PET-MAD choosing the steps (4 atoms): 107 s on 8 vCPUs (AMD EPYC).", "r²SCAN+rVV10 single point of a molecule in VASP, after a rough start in RPBE (4 atoms): 96 s on 8 vCPUs (AMD EPYC).", "rev-vdW-DF2 single point of a molecule in VASP, after a rough start in RPBE (4 atoms): 37 s on 8 vCPUs (Intel Xeon).", "RPBE single point of a molecule in VASP, after a rough start in RPBE (4 atoms): 17 s on 8 vCPUs (Intel Xeon).", "HSE06-D3(BJ) single point of a molecule in VASP, after a rough start in RPBE (4 atoms): 26 s on 8 vCPUs (Intel Xeon).", "rev-vdW-DF2 single point in VASP, after a rough start in RPBE, 4 runs (124 to 128 atoms): 389 to 879 s each on 16 vCPUs (AMD EPYC, Intel Xeon).", "RPBE single point in VASP, after a rough start in RPBE, 4 runs (124 to 128 atoms): 292 to 788 s each on 16 vCPUs (AMD EPYC).", "HSE06-D3(BJ) single point in VASP, after a rough start in RPBE, 4 runs (124 to 128 atoms): 2,045 to 2,347 s each on 32 vCPUs (AMD EPYC, Intel Xeon).", "r²SCAN+rVV10 force constants by finite differences in VASP, 4 runs (124 to 128 atoms): 5,922 to 20,944 s each on 32 vCPUs (AMD EPYC).", "r²SCAN+rVV10 force constants by finite differences in VASP (4 atoms): 510 s on 8 vCPUs (AMD EPYC)."]}